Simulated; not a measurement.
{"formula": "K3Na3N2O8", "space_group": "Pbcn", "property": "relaxed structure and formation energy", "method": {"name": "r²SCAN", "program": "dft", "known_error": "On oxides and halides in our tests, it missed measured formation enthalpies by 0.07 eV per atom and volumes by 1% on average. Its competing phases and elements may have used any of our builds. Put on one zero, their energies agreed within 0.13 meV per atom in nine of ten, but about one magnetic run in fifty ended in another state."}, "notes": ["A learned potential took the relaxation's first steps, and DFT finished it. No distortion of lower symmetry was looked for, except any that an order of spins or orbitals brings, so the crystal may be unstable against one.", "The hull is built from a list of measured and predicted phases of these elements, in the same method. Most of those were relaxed by a learned potential and then loosely by DFT, which in a few left the potential's cell as it was.", "A label such as K1 counts that element's sites, in the structure's order.", "The formation energy is relative to bcc K, bcc Na, N₂ molecules and O₂ molecules.", "Our list of phases has no other structure of this formula, so none was compared.", "The gap in r²SCAN is typically 20 to 30% too narrow, by our tests."], "values": {"formation_energy_eV_per_atom": -1.169, "energy_above_hull_meV_per_atom": 0, "cohesive_energy_eV_per_atom": 3.55, "band_gap_eV": 5.1, "gap_is_direct": true, "least_direct_gap_eV": 5.1, "density_g_per_cm3": 2.8, "volume_Å3_per_atom": 12.67, "magnetic_order": "none", "dimensions_of_bonding": 3, "is_polar": false, "nearest_neighbours_Å": {"N–O": 1.38, "Na–O": 2.3, "K–O": 2.59}, "neighbours": {"K1": "10 O at 2.76 to 3.30 Å and 1 Na at 3.16 Å", "K2": "9 O at 2.59 to 3.19 Å and 6 Na at 3.13 to 3.38 Å [2 more O at 3.82 to 3.92 Å]", "Na1 and Na2": "6 O at 2.30 to 2.43 Å", "Na3": "8 O (6 at 2.45 to 2.52 and 2 at 3.08 Å)", "N": "4 O (2 at 1.38 and 2 at 1.39 Å)", "O1": "1 N at 1.38 Å, 2 Na at 2.40 and 2.52 Å and 4 K at 2.71 to 3.03 Å", "O2": "1 N at 1.38 Å, 3 Na (1 at 2.30, 1 at 2.45 and 1 at 3.08 Å) and 3 K (2 at 2.78 and 1 at 3.07 Å)", "O3": "1 N at 1.39 Å, 2 Na at 2.30 and 2.43 Å and 5 K at 2.84 to 3.30 Å", "O4": "1 N at 1.39 Å, 3 Na (1 at 2.32, 1 at 2.34 and 1 at 2.46 Å) and 2 K at 2.59 and 2.76 Å"}, "shortest_distances_of_other_pairs_Å": {"Na–N": 2.78, "K–N": 3.02, "K–K": 3.32, "Na–Na": 3.4}, "lowest_mixture_of_other_formulas": [{"formula": "KNO3", "space_group": "Pnma", "share_of_atoms": 0.469, "formation_energy_eV_per_atom": -1.059, "structure_is_from": "the Materials Project"}, {"formula": "Na2O", "space_group": "Fm-3m", "share_of_atoms": 0.281, "formation_energy_eV_per_atom": -1.356, "structure_is_from": "the Materials Project"}, {"formula": "K3NO4", "space_group": "Pnma", "share_of_atoms": 0.25, "formation_energy_eV_per_atom": -1.158, "structure_is_from": "the Materials Project"}], "energy_above_that_mixture_meV_per_atom": -2}, "structure": {"cell": {"a": 7.253, "b": 16.022, "c": 6.976}, "sites": [["K", "4c", 0, 0.0103, 0.25], ["K", "8d", 0.2081, 0.3674, 0.0865], ["Na", "4c", 0, 0.2077, 0.25], ["Na", "4c", 0, 0.5302, 0.25], ["Na", "4c", 0, 0.7424, 0.25], ["N", "8d", 0.2399, 0.3696, 0.5177], ["O", "8d", 0.0785, 0.1348, 0.9599], ["O", "8d", 0.1444, 0.3016, 0.4488], ["O", "8d", 0.1625, 0.4434, 0.4514], ["O", "8d", 0.2307, 0.3688, 0.7166]], "relaxed_in": "r²SCAN", "before_relaxation": {"source": "a calculated one from the Materials Project", "space_group": "Pbcn", "cell": {"a": 7.384, "b": 16.32, "c": 7.104}, "sites": [["K", "4c", 0, 0.0107, 0.25], ["K", "8d", 0.2062, 0.367, 0.0852], ["Na", "4c", 0, 0.2071, 0.25], ["Na", "4c", 0, 0.5304, 0.25], ["Na", "4c", 0, 0.7421, 0.25], ["N", "8d", 0.2406, 0.3698, 0.5166], ["O", "8d", 0.0788, 0.1349, 0.9599], ["O", "8d", 0.1448, 0.3026, 0.4476], ["O", "8d", 0.1646, 0.4435, 0.4511], ["O", "8d", 0.2309, 0.3689, 0.7148]]}}, "notes_on_the_results": {"notes": ["Through its 6 O, Na1 shares edges with 4 Na and 2 N, and corners with 2 Na (Na–O–Na 163°) and 2 N. Through its 6 O, Na2 shares edges with 3 Na and 2 N, and corners with 2 Na (Na–O–Na 163°) and 2 N. Through its 8 O, Na3 shares edges with 5 Na and 4 N, and corners with 4 Na. Through its 4 O, N shares edges with 4 Na, and corners with 2 Na. That count leaves out K.", "The relaxed crystal is itself among the listed phases, one from the Materials Project, and the Materials Project or the COD lists a sample in its space group.", "No moments survive from a start with parallel spins.", "The band gap is direct, at Γ."]}, "run_times": {"relaxation_and_ground_state": ["The learned potential PET-MAD, first guess at the structure, which DFT may not use (64 atoms): 16 s on 4 vCPUs (AMD EPYC).", "r²SCAN single point, 2 runs (64 atoms): 19 s (18 k-points, spin-polarised) and 19 s (60 k-points) on 16 vCPUs (AMD EPYC).", "r²SCAN relaxation (64 atoms, 18 k-points, 5 steps): 22 s on 16 vCPUs (AMD EPYC).", "r²SCAN single point with band energies, 2 runs (64 atoms, 18 k-points): 18 s (bands at 22 k-points) and 23 s (bands at 19 k-points) on 16 vCPUs (AMD EPYC).", "Together these used 28 vCPU-minutes."]}}